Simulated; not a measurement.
{"formula": "YbTaO4", "space_group": "P2/c", "property": "orbital make-up of the electronic states", "method": {"name": "r²SCAN, with Löwdin's projections of the states", "program": "our DFT code", "known_error": "In our tests on 61 crystals, our DFT code and VASP agreed within 0.05 eV on a centre and 1 point on a share nine times in ten, but another choice of orbitals often changes a share by 10 to 60% of itself, and typically moves a centre by 0.1 eV, or by 0.3 for an early metal's d and 0.7 for a metal's p."}, "notes": ["Our DFT code projects the states on free atoms' orbitals, made orthogonal by Löwdin's method, and our own script averages over energy, so counts and shares are approximate.", "A shell's centre is the mean energy of the middle 80% of its filled states, over all its element's atoms, and its marks are the means around their 10% and 90% points. Its count includes its share of the bonds, so a formally empty shell has one too.", "What a shell has below the lowest energy that is counted, as in the 2s bands of N, O and F, is left out, so its count can be short.", "Energies are from the valence-band top, and states are counted down to −12 eV. A shell may have gaps between its marks, so its centre is a mean and needn't be a level. Weight in a distant band can pull a mark far out, and the centre too.", "The shares of the highest filled and the lowest empty state are means over any states that are degenerate with them. Those within 0.3 eV can differ, since a flatter band nearby can outweigh that state.", "The rest of the states lies in shells that aren't named, such as most elements' outer s, or in no orbital, as between the atoms. Most metals' empty p shells aren't projected on, so their neighbours' counts and shares take in part of that weight.", "The d shell of Yb is wide enough to take in part of the neighbours' states, so its weight in the filled states can be too high.", "These states are calculated without spin–orbit coupling, which would split Ta 5d and Yb 4f.", "The remaining notes are on the crystal's structure and ground state.", "r²SCAN binds trivalent Yb too weakly, by about 0.6 eV for each Yb atom beyond its usual error, and divalent YbCl₂ by 0.4, in our tests against measurement. It also puts Yb's filled 4f levels too high, which narrows the gap of a compound of divalent Yb or closes it.", "Beside the open 4f shell of trivalent Ce, Eu or Yb, the gap in r²SCAN usually opens at the 4f levels, and was 4 to 8 times too narrow in our tests on five oxides.", "With spin–orbit coupling a gap in r²SCAN is usually too narrow, so it needn't be nearer the real one than the gap without.", "r²SCAN can choose the wrong magnetic order, or give one to a crystal that really has none."], "caution": "The crystal's structure or ground state is in some doubt; see the notes after the results.", "structure": {"cell": {"a": 5.073, "b": 5.389, "c": 5.248, "beta": 96.17}, "sites": [["Yb", "2e", 0, 0.2346, 0.25], ["Ta", "2f", 0.5, 0.6994, 0.25], ["O", "4g", 0.2502, 0.0778, 0.5942], ["O", "4g", 0.2656, 0.4379, 0.9923]], "relaxed_in": "r²SCAN", "starting_structure": "a calculated one from the Materials Project"}, "values": {"filled_shells": {"Yb 5d": {"electrons_per_atom": 1.1, "centre_eV": -3.33, "lower_mark_eV": -4.9, "upper_mark_eV": -1.2}, "Yb 4f": {"electrons_per_atom": 13.0, "centre_eV": -1.3, "lower_mark_eV": -2.4, "upper_mark_eV": -0.3}, "Ta 5d": {"electrons_per_atom": 2.3, "centre_eV": -3.89, "lower_mark_eV": -5.0, "upper_mark_eV": -1.7}, "O 2p": {"electrons_per_atom": 4.9, "centre_eV": -2.55, "lower_mark_eV": -4.7, "upper_mark_eV": -0.8}}, "shares_within_0.3_eV_of_the_valence_band_top_percent": {"Yb 4f": 80, "O 2p": 18, "Ta 5d": 1, "the rest": 1}, "shares_within_0.3_eV_of_the_conduction_band_bottom_percent": {"Yb 4f": 92, "O 2p": 6, "Ta 5d": 1, "the rest": 1}, "shares_of_the_highest_filled_state_percent": {"Yb 4f": 50, "O 2p": 48, "Yb 5d": 1, "the rest": 1}, "shares_of_the_lowest_empty_state_percent": {"Yb 4f": 94, "O 2p": 3, "Ta 5d": 1, "the rest": 1}, "other_spins_edge_below_the_valence_band_top_eV": 0.26, "other_spins_edge_above_the_conduction_band_bottom_eV": 3.37, "top_and_bottom_have_opposite_spins": false}, "ground_state": {"method": "r²SCAN", "program": "our DFT code", "energy_above_hull_meV_per_atom": 0, "magnetic_order": "ferromagnetic", "kind_of_order_is_decided_in_this_method": false}, "notes_on_the_results": {"notes": ["The remaining notes are on the crystal's structure and ground state.", "The magnetic order is undecided, since the lowest states are too close to rank with confidence.", "The gap depends on the order: in r²SCAN and on the same k-points, another state, with opposed spins and no net moment, has a gap that is 0.11 eV wider."]}, "run_times": {"this_property": ["Our DFT code, r²SCAN single point with density of states (12 atoms, 6×6×6 k-mesh, 11×11×11 k-mesh for the density of states, spin-polarised): 80 s on 16 vCPUs (AMD EPYC)."]}}